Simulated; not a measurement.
{"formula": "SrBiO3", "space_group": "R3", "property": "surface energy and band edges", "of": {"face": "(1 1 -2 0)", "terminations": ["half a plane of O, with 2 O at 0.45 Å beneath it as cut", "half a plane of O, with 2 O at 0.53 Å beneath it as cut"]}, "method": {"name": "r²SCAN on a slab", "program": "dft"}, "notes": ["The cut leaves half of one plane on each side, and a face that ends in a whole plane can have very different values.", "The cut breaks 7.3 Bi–O (2.13 to 2.41 Å) and 7.3 Sr–O (2.40 to 2.64 Å) bonds per nm², for the two new faces together.", "The slab's two sides differ, so its energy and stress are their means, and any pair of numbers is in the order of the terminations.", "The slab is bare and stoichiometric. A learned potential (PET-OMat) chose its cut.", "The values leave out spin–orbit coupling.", "The remaining notes are on the crystal's structure and ground state.", "The gap in r²SCAN is typically 20 to 30% too narrow, by our tests."], "caution": "Some of these results are doubtful; see the notes after them.", "values": {"mean_surface_energy_J_per_m2": null, "ionisation_energy_eV": null, "electron_affinity_eV": null}, "structure": {"cell": {"a": 6.001, "c": 15.801}, "sites": [["Sr", "3a", 0, 0, 0], ["Sr", "3a", 0, 0, 0.2686], ["Bi", "3a", 0, 0, 0.4842], ["Bi", "3a", 0, 0, 0.7834], ["O", "9b", 0.0628, 0.388, 0.066], ["O", "9b", 0.068, 0.7305, 0.55]], "relaxed_in": "r²SCAN", "starting_structure": "a calculated one from the Alexandria database", "slab": {"atoms": 120, "thickness_A": 18.0, "surface_cell": {"a": 6.3, "b": 17.41, "gamma": 86.1}}}, "ground_state": {"method": "r²SCAN", "program": "dft", "energy_above_hull_meV_per_atom": 39, "magnetic_order": "none"}, "notes_on_the_results": {"notes": ["Those differ slightly, which adds to the error of any difference between the runs, and can by itself fail a check.", "As cut, the slab has an electric field inside, from a polar cut or from charge that passes between its sides, and it wasn't relaxed. Another termination of this face needn't have one. Such a field tilts a slab's levels, and makes its energy depend on its thickness. So its figures are unreliable, and none is given as a value.", "The remaining notes are on the crystal's structure and ground state.", "The crystal lies 39 meV per atom above another structure of this formula, a measured one (COD 1008815) in space group P2_1/c."], "on_the_method": {"known_error": "None applies, since it gives no value."}}, "run_times": {"this_property": ["The learned potential PET-OMat, first guess at the structure, which DFT may not use (10 atoms): 11 s on 4 vCPUs (AMD EPYC).", "The learned potential PET-OMat, screening and relaxations of candidate slabs, 6 runs (at most 128 atoms): from 66 s (1 face) to 5.9 min (14 faces) on 16 vCPUs, summing to 15 min.", "r²SCAN single point, 28 runs: from 12 s (20 atoms, 64 k-points) to 14 min (120 atoms, 36 k-points, cell with vacuum) on 16 vCPUs (AMD EPYC), summing to 72 min.", "r²SCAN single point, 9 runs: from 12 s (10 atoms, 80 k-points) to 35 s (40 atoms, 4 k-points, cell with vacuum) on 4 vCPUs (AMD EPYC), summing to 2.8 min.", "r²SCAN single point, 2 runs (40 atoms, cell with vacuum): 27 s (16 k-points) and 80 s (81 k-points) on 16 vCPUs (AMD EPYC).", "r²SCAN relaxation in a fixed cell, 5 runs (cell with vacuum): from 32 s (40 atoms, 6 k-points, 7 steps) to 13 min (120 atoms, 18 k-points, 10 steps) on 16 vCPUs (AMD EPYC), summing to 21 min.", "r²SCAN single point with band energies (60 atoms, 12 k-points, bands at 20 k-points, cell with vacuum): 93 s on 16 vCPUs (AMD EPYC).", "r²SCAN single point with band energies, 2 runs (10 atoms, bands at 1 k-point): 6 s (50 k-points) and 8 s (4×4×4 k-mesh) on 4 vCPUs (AMD EPYC).", "HSE06 single point with band energies (10 atoms, 4×4×4 k-mesh, bands at 1 k-point): 19 s on 16 vCPUs (AMD EPYC).", "HSE06 single point (40 atoms, 4 k-points, cell with vacuum): 45 s on 16 vCPUs (AMD EPYC).", "Together these used 30 vCPU-hours.", "These runs were for 9 cuts of its faces together."]}}